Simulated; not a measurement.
{"formula": "Cu6IO8Br", "space_group": "Fm-3m", "property": "relaxed structure and formation energy", "method": {"name": "r²SCAN", "program": "dft", "known_error": "On oxides and halides in our tests, it missed measured formation enthalpies by 0.07 eV per atom and volumes by 1% on average. Its competing phases and elements may have used any of our builds. Put on one zero, their energies agreed within 0.13 meV per atom in nine of ten, but about one magnetic run in fifty ended in another state."}, "notes": ["A learned potential took the relaxation's first steps, and DFT finished it. No distortion of lower symmetry was looked for, except any that an order of spins or orbitals brings, so the crystal may be unstable against one.", "The values with spin–orbit coupling rest on a further run, with no atom moved and the spins started along c. All the others leave it out.", "The hull is built from a list of measured and predicted phases of these elements, in the same method. Most of those were relaxed by a learned potential and then loosely by DFT, which in a few left the potential's cell as it was.", "In our tests the cohesive energies of 22 transition metals missed by 0.4 eV per atom on average, and a compound carries its elements' errors in proportion.", "Our list of phases has no other structure of this formula, so none was compared.", "Its gap is called direct or indirect in the zone of the magnetic cell, which is twice as large as the crystal's primitive cell and folds its bands.", "r²SCAN can choose the wrong magnetic order, or give one to a crystal that really has none."], "caution": "Some of these results are doubtful; see the notes after them.", "values": {"formation_energy_eV_per_atom": -0.629, "energy_above_hull_meV_per_atom": 6, "cohesive_energy_eV_per_atom": 3.67, "band_gap_eV": 0.55, "gap_is_direct": true, "least_direct_gap_eV": 0.55, "density_g_per_cm3": 6.01, "volume_Å3_per_atom": 12.36, "magnetic_order": "antiferromagnetic", "kind_of_order_is_decided_in_this_method": true, "net_moment_μB_per_formula_unit": 0.0, "formation_energy_with_spin_orbit_eV_per_atom": -0.625, "band_gap_with_spin_orbit_eV": 0.54, "dimensions_of_bonding": 3, "is_polar": false, "nearest_neighbours_Å": {"Cu–O": 1.93, "I–O": 2.26, "Cu–Br": 3.27}, "neighbours": {"Cu": "4 O at 1.93 Å, 8 Cu at 3.27 Å and 2 Br at 3.27 Å", "I": "8 O at 2.26 Å [IO₈ cube]", "Br": "12 Cu at 3.27 Å", "O": "3 Cu at 1.93 Å and 1 I at 2.26 Å"}, "shortest_distances_of_other_pairs_Å": {"Cu–I": 3.27}, "lowest_mixture_of_other_formulas": [{"formula": "CuO", "space_group": "C2/c", "share_of_atoms": 0.625, "formation_energy_eV_per_atom": -0.771, "structure_is_from": "the Materials Project"}, {"formula": "Cu(IO3)2", "space_group": "P2_1/m", "share_of_atoms": 0.281, "formation_energy_eV_per_atom": -0.397, "structure_is_from": "the Materials Project"}, {"formula": "CuBr2", "space_group": "C2/m", "share_of_atoms": 0.094, "formation_energy_eV_per_atom": -0.443, "structure_is_from": "the Materials Project"}], "energy_above_that_mixture_meV_per_atom": 6}, "structure": {"cell": {"a": 9.248}, "sites": [["Cu", "24d", 0, 0.25, 0.25], ["I", "4a", 0, 0, 0], ["Br", "4b", 0.5, 0.5, 0.5], ["O", "32f", 0.141, 0.141, 0.141]], "relaxed_in": "r²SCAN", "before_relaxation": {"source": "a calculated one, made by putting other elements into a structure from the Materials Project or the Crystallography Open Database and relaxing it with the learned potential PET-OMat", "space_group": "Fm-3m", "cell": {"a": 9.338}, "sites": [["Cu", "24d", 0, 0.25, 0.25], ["I", "4a", 0, 0, 0], ["Br", "4b", 0.5, 0.5, 0.5], ["O", "32f", 0.1418, 0.1418, 0.1418]]}}, "notes_on_the_results": {"notes": ["Through its 2 Br and 4 O, Cu shares edges with 8 Cu and 2 I, and corners with 14 Cu (Cu–Br–Cu 90 to 180°). Through its 8 O, I shares edges with 12 Cu.", "The formation energy is relative to fcc Cu, solid I₂, solid Br₂ and O₂ molecules.", "In its magnetic order, a distortion shifts atoms by up to 0.06 Å, which is averaged out in the structure that is given.", "Without a U, the gap in r²SCAN of a compound with moments on an open d shell can be several times too narrow."]}, "run_times": {"relaxation_and_ground_state": ["The learned potential PET-MAD, first guess at the structure, which DFT may not use (16 atoms): 11 s on 4 vCPUs (Intel Xeon).", "r²SCAN single point, 7 runs (16 atoms): from 6 s to 20 s (both of those: 5×5×5 k-mesh, spin-polarised, light settings) on 4 vCPUs, summing to 68 s.", "r²SCAN single point, 8 runs (spin-polarised, light settings): from 5 s to 15 s (both of those: 16 atoms, 5×5×5 k-mesh) on 16 vCPUs, summing to 87 s.", "r²SCAN relaxation, 10 runs (spin-polarised): from 8 s (16 atoms, 6×6×6 k-mesh, 5 steps) to 47 s (16 atoms, 6×6×6 k-mesh, 6 steps) on 16 vCPUs, summing to 4.1 min.", "r²SCAN single point with band energies, 3 runs (32 atoms, spin-polarised): from 46 s (36 k-points, bands at 12 k-points) to 62 s (216 k-points, bands at 40 k-points) on 16 vCPUs (Intel Xeon), summing to 2.7 min.", "r²SCAN+SOC single point with band energies (32 atoms, 36 k-points, bands at 12 k-points): 42 s on 16 vCPUs (AMD EPYC).", "Together these used 2.5 vCPU-hours."]}}